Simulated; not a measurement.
{"material": "amorphous Bi₆₀Zr₄₀ oxide", "family": "optical oxide films and glasses", "design": {"base": "Bi", "second": "Zr", "second_percent": 40, "third": null, "third_percent": 0, "fourth": null, "fourth_percent": 0}, "nominal_atomic_percent": {"Bi": 22.22, "O": 62.96, "Zr": 14.81}, "method": "The learned potential PET-MAD-S 1.6 cooled 6 melts of about 99 atoms (starting temperature 4000 to 4400 K) at 87 to 96 K/ps, with its pressure corrected to DFT's, to 45% of their starting temperature, and then to 300 K in a few ps. r²SCAN+rVV10 then relaxed each glass's atoms and volume at 0 K. Springs kept the hot anions from pairing. So fast a quench leaves more disorder than a real glass has, and the composition may really crystallise or unmix. VASP then calculated the cells in r²SCAN+rVV10 at one k-point, without spin. A cell counts as relaxed if no force is over 0.15 eV/Å. A learned potential proposes how the ions follow a strain or a field, and directions in which it slides are pinned. That can leave one cell's modulus a fifth too high. The moduli are Voigt's averages, an upper bound. Neighbours are counted within 1.32 times the cation's usual distance to its three nearest anions, and their means are over the cations. The mean bond length averages each kind of bond's median. The formation energy is from the elements' crystals and molecules, whose runs had their own cutoff and k-meshes, with no correction. The electrons' responses are plain r²SCAN's. ε∞ and the Born charges are from our DFT code, by perturbation theory on a 3×3×3 mesh, and the ions' part of κ from its r²SCAN+rVV10 forces at one k-point. For the charges and the ions' part, our DFT code first relaxed each cell's atoms and volume again, in r²SCAN+rVV10. ε∞, the other values and any relaxed structure shown are of the cells as VASP had relaxed them. The spectrum is VASP's, of independent electrons on a 2×2×2 mesh, with the empty bands raised by HSE06's shift. Tauc's line is fitted where α is 30,000 to 200,000 per cm, and no gap is given where it ends well below the cells' lowest transitions. The index is at 633 nm, from our DFT code's ε∞, with that spectrum's dispersion.", "check_against_measurements": {"summary": "Against measurements on dense films and bulk glasses of oxides and oxynitrides, this method's mean error, and its root-mean-square error in a change, were: density 1% low and 5% (45 cases); Young's modulus 18% low and 21% (29 cases); index 1% high and 3% (34 cases); dielectric constant κ 3% low and 37% (76 cases); Tauc gap 13% low and 23% (31 cases, and 1 with no value). Over amorphous materials of all sorts, they were 1% high and 2% for 50 bond lengths, and 1% high and 13% for 53 coordination numbers. No formation energy or thermal conductivity was compared. Those cases had ε∞, the Born charges and the forces from VASP, so the index and κ with our DFT code's haven't been compared with measurements.", "properties": {"density": {"bar": "met", "least_change_taken_as_resolved": "12%"}, "Young's modulus": {"bar": "missed, with an error in a change of 21% (23% among films), against a bar of 11% and 64% for predicting no change", "least_change_taken_as_resolved": "26%"}, "refractive index": {"bar": "missed, with an error in a change of 4.1% among films, against a bar of 3.5% and 19% for predicting no change", "least_change_taken_as_resolved": "7%"}, "dielectric constant κ": {"bar": "missed, with an error in a change of 37% (45% among films), against a bar of 15% and 90% for predicting no change", "least_change_taken_as_resolved": "57%"}, "Tauc gap": {"bar": "missed, with an error in a change of 23%, against a bar of 9% and 39% for predicting no change", "least_change_taken_as_resolved": "26%"}, "mean bond length": {"bar": "missed, with an error in a change of 2.7% among films, against a bar of 2% and 22% for predicting no change", "least_change_taken_as_resolved": "4%"}, "mean coordination number": {"bar": "missed, with an error in a change of 13% (15% among films), against a bar of 10% and 69% for predicting no change", "least_change_taken_as_resolved": "17%"}}}, "known_limit": "In the comparison with measurements, five of nine films with much La or Zr had a calculated κ of 1.6 to 1.8 times the measured one, though two of LaLuO₃ had a third too little. So a rise in κ that comes from adding either may not be real.", "density_g_per_cm3": {"mean": 7.411, "standard_error": 0.082, "cells": 6}, "youngs_modulus_gpa": {"mean": 67.506, "standard_error": 1.659, "cells": 6}, "refractive_index": {"mean": 2.312, "standard_error": 0.015, "cells": 4}, "static_dielectric_constant": {"mean": 25.61, "standard_error": 1.254, "cells": 4}, "tauc_gap_ev": {"mean": 3.458, "standard_error": 0.035, "cells": 4}, "mean_coordination": {"mean": 5.595, "standard_error": 0.06, "cells": 6}, "mean_bond_length_angstrom": {"mean": 2.211, "standard_error": 0.003, "cells": 6}, "formation_energy_ev_per_atom": {"mean": -2.335, "standard_error": 0.012, "cells": 6}, "reuss_lower_bound_on_youngs_modulus_gpa": 54.113, "neighbours": {"Bi": {"O": {"number": 5.121, "median_distance_angstrom": 2.281}}, "O": {"Bi": {"number": 1.807, "median_distance_angstrom": 2.281}, "Zr": {"number": 1.484, "median_distance_angstrom": 2.124}}, "Zr": {"O": {"number": 6.307, "median_distance_angstrom": 2.124}}}, "spectrum": {"note": "Near and below the gap it includes the defect states that so fast a quench leaves.", "photon_energy_ev": [2.5, 3.0, 3.5, 4.0, 4.5, 5.0, 5.5, 6.0, 6.5], "epsilon_2": [0.0, 0.0, 0.04, 0.548, 1.79, 3.196, 4.765, 6.018, 7.039]}, "notes_on_the_results": {"remarks": ["HSE06's highest filled and lowest empty levels at Γ, which may be a defect's, lie 3.62, 3.78, 3.24, 3.74 eV apart in the cells. It puts the six levels on each side of the gap 0.74 eV further apart, on average, than r²SCAN does.", "Tauc's line is fitted to the cells' mean r²SCAN spectrum of independent electrons, raised by that much, where α is 30,000 to 200,000 cm⁻¹. α first reaches 10,000 cm⁻¹ at 3.70 eV and 100,000 cm⁻¹ at 4.30 eV.", "The cells' own indices are 2.271, 2.342, 2.320, 2.316, and those cells' mean density is 7.323 g/cm³."]}, "run_times": ["r²SCAN response to a field in our DFT code, 8 runs (97 to 100 atoms): 30 to 39 s each on one H100.", "r²SCAN+rVV10 relaxation in our DFT code, 4 runs (97 to 100 atoms): 61 to 205 s each on 8 vCPUs (AMD EPYC, Intel Xeon).", "r²SCAN+rVV10 force constants in our DFT code, along moves proposed by the learned potential PET-MAD-S 1.6, 4 runs (97 to 100 atoms): 133 to 470 s each on 8 vCPUs (AMD EPYC, Intel Xeon)."]}